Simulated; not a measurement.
{"formula": "CuNb3O8", "space_group": "P2_1/c", "property": "point defect", "of": {"defect": "interstitial H"}, "method": {"name": "HSE06 supercell at one k-point, with the atoms held where r²SCAN left them after a search in PBEsol, and corrected for its size", "program": "VASP 6.6.1, with our DFT code for the band gap and the permittivities, our DFT code for the step to the valence-band top, and pydefect 0.10.1 for the correction", "known_error": "This sort of defect wasn't checked systematically, but donors' levels deeper than 0.1 eV were 0.3 eV from measured ones on average, and anion vacancies' 0.5 eV. Any check of this hybrid's levels against measurement, here or in the notes, used r²SCAN's step from the supercell's highest filled level to the valence-band top. None was repeated with the hybrid's own step, which is used here. That step is calculated in our DFT code, and is taken to be the same in VASP."}, "notes": ["Charges from +1 to −3 were calculated, in a supercell of 96 atoms whose images lie 9.1 Å apart. There, at one mean-value k-point, away from Γ, VASP relaxed 18 defect structures with PBEsol, and then, with r²SCAN, the best at each charge that the defect held. A relaxation stops, often at its first step in the second functional, once it is predicted to gain under 4 meV more in the first or 8 meV in the second, and that gain is counted. One that runs out of steps may have up to 50 meV left. The size correction (after Kumagai and Oba) uses a static permittivity of 28 to 54 by axis.", "Only its likeliest places were calculated, so a lower one may have been missed. Only the nearest neighbours are listed, so longer bonds may be left out.", "The remaining notes are on the crystal's structure and ground state.", "r²SCAN binds monovalent Cu in oxides too weakly against divalent Cu and the metal, by about 0.1 eV for each Cu atom in our test against measurement. So it makes Cu₂O unstable against CuO and Cu, though the real one is stable.", "r²SCAN puts Cu's and Ag's filled d levels too high, so such a compound's gap is typically 0.8 to 1.5 eV too narrow, and can close."], "values": {"host_band_gap_eV": 1.77, "stable_charges": [1, 0], "further_charges_may_be_stable": true, "transition_levels": [{"charges": "+1/0", "above_valence_band_eV": 1.29, "below_conduction_band_eV": 0.48}]}, "structure": {"cell": {"a": 7.523, "b": 5.047, "c": 15.314, "beta": 107.35}, "sites": [["Cu", "4e", 0.2409, 0.244, 0.0801], ["Nb", "4e", 0.0164, 0.7448, 0.1645], ["Nb", "4e", 0.2478, 0.7494, 0.4242], ["Nb", "4e", 0.4911, 0.2378, 0.3324], ["O", "4e", 0.0032, 0.0692, 0.0987], ["O", "4e", 0.0849, 0.581, 0.7844], ["O", "4e", 0.1475, 0.0734, 0.4527], ["O", "4e", 0.2349, 0.6025, 0.1549], ["O", "4e", 0.2782, 0.0781, 0.8452], ["O", "4e", 0.3507, 0.6028, 0.5387], ["O", "4e", 0.416, 0.0724, 0.2182], ["O", "4e", 0.4585, 0.5737, 0.8995]], "relaxed_in": "r²SCAN", "starting_structure": "a calculated one from the Materials Project"}, "ground_state": {"method": "r²SCAN", "program": "our DFT code", "energy_above_hull_meV_per_atom": 18, "magnetic_order": "none"}, "notes_on_the_results": {"notes": ["VASP then ran HSE06 on three of the defect's structures and on the perfect cell, with the atoms held. Those are the states that were stable in r²SCAN or might become so, and the hybrid hasn't tested any other charge. The valence-band top is the perfect cell's highest level, moved by HSE06's own step from its k-point to the true top, and the gap of 1.8 eV is HSE06's by our DFT code. The step from the perfect cell's highest filled level to the valence-band top is −0.06 eV, by two HSE06 runs in our DFT code on r²SCAN's structures: the perfect supercell at its one k-point, and the crystal's own cell on a k-mesh. Having only one k-point shifts that level, usually downwards through the exact exchange, and counting the step from it cancels that error. Here that level has come out above the true top, so the step is below zero.", "As the Fermi level rises through the gap, the defect's charge goes from +1 to 0. (+1/0) lies 1.29 eV above the valence-band top and 0.48 eV below the conduction-band bottom. No negative state was found to be stable in the gap (but no starting structure put a second electron into the first one's distortion).", "Counting from the valence-band top, the study from r²SCAN's energies, in the same gap, has (+1/0) at 1.41 eV. That study's energy at a charge of 0 isn't plain r²SCAN's, whose self-interaction tends to spread a carrier. The trapped electron's energy is taken from its orbital, as calculated in the same structure without that carrier. Not all of that study's levels are settled.", "At a charge of +1, it has 1 O at 1.02 Å. At a charge of 0, with one unpaired electron and 43% of the atoms' spin on one Nb, it has 1 O at 1.00 Å.", "At a charge of 0, HSE06 leaves a force of 0.7 eV/Å, net of any in the perfect cell, on an atom, so that state might gain up to some tenths of an eV by relaxing. At a charge of 0 a carrier has a wide orbital, which in so small a cell gains up to 0.12 eV too much by exchange with itself, so it may be bound that much less. With self-interaction taken out, the study in r²SCAN traps an electron 0.36 eV from the conduction-band bottom, at a charge of 0. Methods can differ by half an eV or more on such a carrier, even on one structure."]}, "run_times": {"this_property": ["Our DFT code, r²SCAN single point (48 atoms, 18 k-points): 26 s on 4 vCPUs (AMD EPYC).", "Our DFT code, HSE06 single point with band energies (48 atoms, 32 k-points, bands at 2 k-points): 9.2 min on 32 vCPUs (AMD EPYC).", "Our DFT code, r²SCAN single point with band energies (48 atoms, 36 k-points, bands at 4 k-points): 18 s on 16 vCPUs (AMD EPYC).", "Our DFT code, r²SCAN DFPT Γ-point phonons, permittivity and Born charges with their ground state (48 atoms, 48 k-points, further k-points of its own for the field's response): 11 min on 16 vCPUs (AMD EPYC).", "pydefect, finite-size charge corrections, 28 runs: 2 to 7 s each on 4 vCPUs, summing to 80 s.", "Our DFT code, HSE06 single point of the perfect supercell for the step to the valence-band top (96 atoms, 1 k-point): 35 s on 16 vCPUs (Intel Xeon).", "Our DFT code, HSE06 single point with band edges for the step to the valence-band top (48 atoms, 40 k-points): 2.0 min on 16 vCPUs (Intel Xeon).", "Its runs, timed or not, include those on the perfect crystal, and the semilocal search for the defect's structures."]}}